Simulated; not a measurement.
{"formula": "CsAlO2", "space_group": "Fd-3m", "property": "spin–orbit splittings at the band edges", "method": {"name": "r²SCAN with spin–orbit coupling", "program": "dft", "known_error": "In our tests on 11 semiconductors with no atom heavier than tellurium, r²SCAN's split-off energies were typically 5% under the measured ones (in Carrier and Wei, arXiv:cond-mat/0403409), while its gaps are usually too narrow, and its spin splittings have had only one test against measurement (Sakano et al., arXiv:1205.3005)."}, "notes": ["The bands, and so the gap, were made self-consistent with spin–orbit coupling, with no atom moved.", "The crystal has an inversion, which with time reversal keeps every level twofold, so no band's spins are split.", "The remaining notes are on the crystal's structure and ground state.", "The gap in r²SCAN is typically 20 to 30% too narrow, by our tests."], "structure": {"origin_choice": 2, "cell": {"a": 8.126}, "sites": [["Cs", "8a", 0.125, 0.125, 0.125], ["Al", "8b", 0.375, 0.375, 0.375], ["O", "16d", 0.5, 0.5, 0.5]], "relaxed_in": "r²SCAN", "starting_structure": "a measured one from the Crystallography Open Database"}, "values": {"r²SCAN_gap_without_the_coupling_eV": 5.36, "r²SCAN_gap_with_the_coupling_eV": 5.37, "valence_top_at": "L", "conduction_bottom_at": "Γ", "valence_spin_splitting_meV": 0, "valence_spin_splitting_coefficient_α_eV_Å": 0, "conduction_spin_splitting_meV": 0, "conduction_spin_splitting_coefficient_α_eV_Å": 0}, "ground_state": {"method": "r²SCAN", "program": "dft", "energy_above_hull_meV_per_atom": 0, "magnetic_order": "none"}, "notes_on_the_results": {"notes": ["Without the coupling, neither edge is a threefold level that lies clear of the other bands, so no split-off energy is given."]}, "run_times": {"this_property": ["r²SCAN+SOC single point with band energies (8 atoms, 4×4×4 k-mesh, with a search for the band edges over many further k-points): 4 s on 16 vCPUs (AMD EPYC)."]}}